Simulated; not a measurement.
{"formula": "Sr2RuO4", "space_group": "I4/mmm", "property": "relaxed structure and ground state", "method": {"name": "SCAN", "program": "VASP 6.6.1", "in_general": "The crystal is relaxed with density functional theory in VASP, a plane-wave PAW code, using SCAN, a meta-GGA functional, with spin. DFT starts from a learned potential's guess (PET-MAD or PET-OMat) where that lies near the starting structure, and from the starting structure too where the guess goes far. A few collinear magnetic orders are tried wherever a moment survives, and the relaxation keeps the starting symmetry unless such an order lowers it. All this is at 0 K, for perfectly ordered crystals, without zero-point energy, spin–orbit coupling, a Hubbard U or long-range dispersion forces. VASP gives the energies, forces and stresses, and our own optimiser moves the atoms and the cell, with the stress corrected for the finite cutoff.", "caveats": ["The ground state's runs didn't search the filling of the open d or f shell, so a state of lower energy, perhaps with a gap, may have been missed."]}, "notes": ["The Ru ions lie on a symmetry axis with their d level partly filled, and no run started from a Jahn–Teller distortion that alternates from ion to ion. So SCAN could have missed a gap that needs such a distortion, or an order of the orbitals or charges."], "structure": {"cell": {"a": 3.882, "c": 12.655}, "sites": [["Sr", "4e", 0, 0, 0.354], ["Ru", "2a", 0, 0, 0], ["O", "4c", 0, 0.5, 0], ["O", "4e", 0, 0, 0.1617]], "relaxed_in": "SCAN", "starting_structure": "a measured one from the Crystallography Open Database", "before_relaxation": {"space_group": "I4/mmm", "cell": {"a": 3.871, "c": 12.702}, "sites": [["Sr", "4e", 0, 0, 0.3538], ["Ru", "2a", 0, 0, 0], ["O", "4c", 0, 0.5, 0], ["O", "4e", 0, 0, 0.163]]}}, "values": {"volume_Å3_per_atom": 13.62, "density_g_per_cm3": 5.93, "formation_energy_eV_per_atom": -2.38, "band_gap_eV": 0.0, "magnetic_order": "ferromagnetic", "net_spin_moment_μB_per_formula_unit": 2.0, "largest_atomic_spin_moment_μB": 1.07}, "measured": ["Measured at an unlisted temperature: a = 3.871 Å and c = 12.702 Å (Miwa et al., Journal of the European Ceramic Society, 2007; COD 1542588). The relaxed volume is 0.2% larger. In the measured cell, the relaxed fractional coordinates put every atom within 0.02 Å of its measured place."], "notes_on_the_results": {"notes": ["Relaxed Sr₂RuO₄: space group I4/mmm, 7 atoms in the primitive cell, 13.62 Å³ per atom, 5.93 g/cm³", "Neighbours: Sr has 9 O (1 at 2.43, 4 at 2.68 and 4 at 2.75 Å). Ru has 6 O (4 at 1.94 and 2 at 2.05 Å) [RuO₆ octahedron]. O1 has 2 Ru at 1.94 Å (180° apart) and 4 Sr at 2.68 Å. O2 has 1 Ru at 2.05 Å and 5 Sr (1 at 2.43 and 4 at 2.75 Å). The shortest Sr–Ru distance is 3.31 Å, Sr–Sr 3.70 Å and Ru–Ru 3.88 Å.", "Formation energy: −2.380 eV per atom, from fcc Sr (space group Fm-3m, ferromagnetic in SCAN, unlike the real metal), hcp Ru (space group P6_3/mmc) and O₂ molecules.", "Magnetism: ferromagnetic, with a net moment of 2.00 μB per formula unit (μ₀M = 0.244 T). The pairs that O bridges at over 140° are Ru–O–Ru at 3.88 Å (180°). The moments within atomic spheres, whose radii are about 0.4 of each atom's shortest bond and so grow with it, are Ru 1.07, O1 0.21, O2 0.05 μB.", "This is the lowest state found from six collinear starts. On the structure relaxed from parallel spins, rougher runs with fewer k-points give the states these energies in meV per Ru, by the share of Ru–Ru pairs that are opposed: parallel, 0; none at 3.88 Å and all at 6.90 Å, +4.1; 1/4 at 3.88 Å and 1/4 at 6.90 Å, +14.1; half at 3.88 Å and half at 6.90 Å, +52; all at 3.88 Å and half at 6.90 Å (0.7 μB on Ru), +165. With each relaxed and with the full k-points, the best other state lies 10.4 meV per Ru higher. The list leaves out the state without moments, which lies at +239.", "Band gap (SCAN): none, so it is a metal. Its electrons could fill whole bands, but these overlap the next by at least 1.73 eV. The density of states at the Fermi level, averaged over about 0.1 eV, is 0.22 per eV per atom. Its spin polarisation is 100%, in favour of the minority spin. It is a half-metal: the majority spin has a gap of 0.62 eV, with the Fermi level 0.22 eV above the gap's lower edge."]}, "run_times": {"this_calculation": ["VASP, SCAN single point, 11 runs: from 52 s (7 atoms, 75 k-points, spin-polarised, light settings) to 12 min (14 atoms, 100 k-points, spin-polarised, light settings) on 4 vCPUs, summing to 41 min.", "VASP, SCAN single point, 3 runs (spin-polarised): from 4.9 min (14 atoms, 288 k-points) to 34 min (28 atoms, 144 k-points) on 16 vCPUs (AMD EPYC), summing to 59 min.", "The learned potential PET-OMat, finite-difference Hessian to precondition DFT's relaxation, 7 runs: from 8 s (7 atoms) to 12 s (28 atoms) on 4 vCPUs (AMD EPYC), summing to 65 s.", "VASP, SCAN relaxation, 5 runs (spin-polarised): from 3.5 min (7 atoms, 512 k-points, 3 steps) to 12 min (14 atoms, 288 k-points, 3 steps) on 16 vCPUs, summing to 32 min.", "VASP, SCAN relaxation, 2 runs (28 atoms, spin-polarised): 36 min (144 k-points, 3 steps) and 47 min (60 k-points, 5 steps) on 32 vCPUs.", "VASP, SCAN single point with band energies (7 atoms, 576 k-points, bands at 159 k-points, spin-polarised): 5.1 min on 16 vCPUs (Intel Xeon).", "Together these used 73 vCPU-hours."]}}